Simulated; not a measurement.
{"fragment": "Al(C2H5)3", "formula": "AlC6H15", "covered_by": "Ir*, 16 in the cell, or 15.6 a nm²", "face": "IrAl(110)", "about": "Part of a network of reactions for the thermal atomic layer deposition of IrAl on itself. The slab was cut from the crystal at rev-vdW-DF2's lattice (a = 3.006 Å), and is 6.5 Å thick, with its lowest 50% of atoms held and Al and Ir outermost. In rev-vdW-DF2 it had the lowest surface energy, by only 1 to 3%, of 8 endings of 5 low-index faces that aren't polar, each in its smallest cell, at chemical potentials midway between those of the film's equilibria with its two neighbouring solids. In rev-vdW-DF2's tests of this slab with Cl, CO and an adatom, a finer k-mesh than the energies' moved an energy of adsorption by up to 0.04 eV (2.2%), a wider cell (where the site was the same) by 0.02 eV (1.0%), and more held layers by 0.08 eV (4.1%), where the percentages are of those energies' mean size.", "method": "Plane-wave PAW DFT in our DFT code. rev-vdW-DF2 made the structures and vibrations, from starts that learned potentials proposed, and r²SCAN+rVV10, optB88-vdW and RPBE are single points on those structures. optB88-vdW is close kin to rev-vdW-DF2, so their agreement shows little. RPBE has no dispersion, so it binds large fragments too weakly, to the slab and to each other. A star marks what is adsorbed. Energies are electronic, with no zero-point energy unless they say so. PET-MAD ran with D3 dispersion. The slab is Al32Ir32, with its lowest 32 atoms held, in a cell of 1.02 nm² by 27.5 Å, with a dipole correction. Its k-mesh is 2×2 shifted for structures and 3×3 for energies, which are extrapolated from a Gaussian smearing of 0.2 eV. Each energy had a search for lower electronic states. rev-vdW-DF2's also tested for a magnet, and the other methods have spin only where it found one. In a bond or a structure the slab's atoms are marked (s) and the layer's (l), and z is from the slab's highest atom under the layer alone. Atoms count as bonded within 1.22 times the sum of their covalent radii plus 0.1 Å, and hollows of different stacking aren't told apart. Wavenumbers are with the slab held still, so by the reduced mass the stretch of a bond to one of its atoms is too low, by up to about half where that atom is much the lighter. The layer is held still too, so the stretch of a heavy atom's bond to one of its light atoms can be several times too low. The layer serves as the surface. Its atoms stay near their places in the lowest arrangement found in which all touch the slab, and none of the slab's moves by over about 1.8 Å. Each energy is taken against that layer alone. Whatever the equation names is added to the whole layer. Whether such a layer would form, or last at a process's temperature, isn't tested here.", "the_layer_alone_in_rev-vdW-DF2": {"copies_by_their_bonds": {"Ir to 1 Al and 2 Ir": 4, "Ir to 2 Al and 2 Ir": 4, "Ir to 2 Al and 1 Ir": 4, "Ir to 1 Al and 1 Ir": 4}, "contacts_of_bonding_length_between_copies": {"Ir–Ir": 44}}, "known_errors": ["Against 9 binding energies of H, O and small molecules on Ru, Rh and Ir, derived from measurements, the mean absolute error was 0.33 eV (29% of the mean size) in rev-vdW-DF2, 0.49 (43%) in r²SCAN+rVV10, 0.33 (29%) in optB88-vdW and 0.29 (25%) in RPBE. In rev-vdW-DF2, all of them were too strong. RPBE's error is mostly that of NH₃ and two alkanes, which it binds too weakly or not at all. In rev-vdW-DF2, 7 differences between them of over 0.2 eV (0.61 on average) were 25% off, and 100% had the right sign. So rev-vdW-DF2 missed our pass mark (0.2 eV and 25%, with differences under 50% off and 85% right in sign). Trends between faces are barely tested. No measured case had a halogen, a precursor or a large ligand, or was on Mo or a compound.", "In all 26 whole reactions that were checked against tabulated enthalpies (of metal halides, carbonyls and RuO₄), all four methods put the way from the gaseous precursor to the film too far uphill, by a mean 1.6 to 1.9 eV a molecule (47% to 57% of the mean size). Their spread doesn't show this error, and how it's shared among the steps is unknown.", "That check is of clean faces. Among spectators only two values were checked, water's binding among O on Ru and CO's barrier to burning among O on Rh (with 0.44 of a layer, against the measured 0.5), and the mean absolute error was 0.18 eV (20% of the mean size) in rev-vdW-DF2, 0.33 (37%) in r²SCAN+rVV10, 0.18 (21%) in optB88-vdW and 0.27 (30%) in RPBE. These are too few for a pass.", "A lower arrangement may exist. A fragment that is no step's reactant has seldom had such a start.", "Of 161 random states and tops on covered faces, a search twice as long from another seed found one lower by over 0.1 eV for 29 (18%), by 1.12 eV at most, and only a higher one for 25. It found one for 1 of the 2 that had none.", "In 14 random cases with no spin in the narrower cells, VASP's r²SCAN+rVV10 gave the saddles' heights over their two ends within 0.008 eV of this program's on average (1.0% of their mean size), and 0.04 eV at worst."], "search": "The learned potential PET-MAD relaxed 112 starts, and then 96 changes to the lowest. The starts brought the free molecule down onto the layer, and as that could bond its centre to the surface, 72 more were docked. Another learned potential relaxed the lowest again, with more starts. DFT relaxed 5 of the proposed structures.", "reaction": "Al(C2H5)3(g) → Al(C2H5)3*", "its_energy_eV": {"covered": {"rev-vdW-DF2": -3.23, "r²SCAN+rVV10": -3.63, "optB88-vdW": -3.29, "RPBE": -1.42, "range": "2.21 eV, 76% of their mean size (0.40 eV without RPBE)", "signs": "agree"}}, "in_rev-vdW-DF2": {"bonded": "Al to 3 Ir; C to 1 Ir (×2)", "bonds_to_the_slab_Å": {"Al1–Ir(l)": [2.47, 2.47, 2.54], "C2–Ir(l)": [2.15], "C16–Ir(l)": [2.13]}, "own_bonds_Å": {"C2–C5": 1.53, "Al1–C9": 1.97, "C9–C12": 1.54, "C16–C19": 1.52}, "bader_charge_e": 1.1, "bader_charges_e": {"Al1": 2.14, "C2": -0.17, "C5": 0.03, "C9": -0.66, "C12": 0.03, "C16": -0.15, "C19": 0.02}, "work_function_eV": {"the_layer_alone": 5.6, "with_it": 4.54}, "wavenumbers_cm-1": "49 56 65 83 92 101 117 130 145 156 177 221 225 236 252 259 275 313 446 451 603 631 640 665 903 904 905 936 942 955 977 989 997 1165 1172 1173 1185 1210 1255 1347 1353 1364 1386 1391 1407 1416 1418 1420 1429 1441 1451 2775 2820 2842 2876 2902 2913 2915 2916 2932 2952 2961 2973 2976 2981 2993", "structure_Å": "Al1 0.00 0.00 4.09; C2 0.82 -2.38 4.50; H3 1.26 -1.57 5.12; H4 1.66 -3.10 4.43; C5 -0.35 -3.03 5.24; H6 -1.24 -2.39 5.28; H7 -0.05 -3.27 6.28; H8 -0.65 -3.97 4.75; C9 -0.92 0.43 5.77; H10 -1.93 -0.02 5.69; H11 -0.43 -0.06 6.63; C12 -1.03 1.95 6.00; H13 -1.56 2.44 5.17; H14 -1.58 2.17 6.93; H15 -0.04 2.42 6.08; C16 2.37 0.98 4.55; H17 1.59 0.71 5.31; H18 2.46 2.07 4.67; C19 3.65 0.27 4.99; H20 4.52 0.65 4.43; H21 3.83 0.45 6.07; H22 3.60 -0.82 4.83; Ir(l) 0.43 -1.81 2.46; Ir(l) 1.86 0.69 2.50; Ir(l) -0.78 0.80 1.88"}, "notes": ["So that value says nothing of the layer's effect, and isn't given."], "doubts": ["Some of these results are doubtful; see the notes after them."], "notes_on_the_results": {"doubts": ["In rev-vdW-DF2 2 of 5 starts of Al(C2H5)3* didn't stay as they were. The lowest of those became Al(C2H5)* + 2 C2H5*, 0.23 eV below the given state, which may be short-lived.", "On PET-MAD 72 of 112 starts of Al(C2H5)3* broke up, so it may split as it lands. Its state is only the lowest that stayed whole."]}, "run_times": ["a search for a fragment's layers with the learned potential PET-MAD (84 atoms): 1,103 s on 16 vCPUs (AMD EPYC).", "anneals by molecular dynamics, and relaxations with a learned potential, and not DFT (80 atoms): 140 s on one shared H100.", "relaxations with a learned potential, and not DFT, 2 runs (80 to 102 atoms): 1 to 19 s each on one shared H100.", "rev-vdW-DF2 relaxation of a slab in our DFT code, 8 runs (80 to 102 atoms): 116 to 540 s each on 16 vCPUs (AMD EPYC, Intel Xeon).", "rev-vdW-DF2 single point on a slab in our DFT code, with a search for lower electronic states, 4 runs (80 to 102 atoms): 33 to 814 s each on 16 vCPUs (AMD EPYC, Intel Xeon).", "a search for a fragment's poses with the learned potential PET-MAD (102 atoms): 2,046 s on 16 vCPUs (Intel Xeon).", "r²SCAN+rVV10 single point on a slab in our DFT code, with a search for lower electronic states, 2 runs (80 to 102 atoms): 196 to 430 s each on 16 vCPUs (Intel Xeon).", "optB88-vdW single point on a slab in our DFT code, with a search for lower electronic states, 2 runs (80 to 102 atoms): 67 to 138 s each on 16 vCPUs (Intel Xeon).", "RPBE single point on a slab in our DFT code, with a search for lower electronic states, 2 runs (80 to 102 atoms): 55 to 63 s each on 16 vCPUs (AMD EPYC, Intel Xeon).", "rev-vdW-DF2 force constants of an adsorbate by finite differences in our DFT code, 4 runs (102 atoms): 548 to 706 s each on 16 vCPUs (AMD EPYC, Intel Xeon)."]}